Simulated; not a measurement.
{"formula": "SiSe2", "space_group": "P2_1/c", "property": "point defect", "of": {"defect": "As on Se's site", "site": ["Se", "4e", 0.4177, 0.171, 0.3986]}, "method": {"name": "r²SCAN+rVV10 supercell at one k-point, searched from several starting structures in PBEsol, corrected for its size, and set against HSE06's band edges", "program": "VASP 6.6.1, with our DFT code for the band edges and the permittivity, and pydefect 0.10.1 for the correction", "known_error": "Twenty-four acceptors' levels were 0.26 eV from measured ones on average, and mostly too deep; formation energies were 0.5 eV off for Schottky and Frenkel pairs, nearly all in halides, and a like calculation of neutral oxygen vacancies was 0.8 eV off."}, "notes": ["Charges from +1 to −1 were calculated, in a supercell of 96 atoms whose images lie 13.7 Å apart. There, at one mean-value k-point, away from Γ, VASP relaxed twelve defect structures with PBEsol, and then, with r²SCAN+rVV10, the best at each charge that the defect held. A relaxation stops, often at its first step in the second functional, once it is predicted to gain under 4 meV more in the first or 8 meV in the second, and that gain is counted. One that runs out of steps may have up to 50 meV left. The size correction (after Kumagai and Oba) uses a static permittivity of 4.4 to 8.0 by axis. Of three sites it is on the one that is lowest at a charge of −1, by 0.14 and 0.21 eV in PBEsol. Its other charges were started only there, and on another site its levels may differ. Of the eight sites that Se has, only three were calculated.", "The remaining notes are on the crystal's structure and ground state.", "A crystal with this formula and space group has been made, but this one began from another, predicted structure, and needn't have the same arrangement of atoms.", "The gap in r²SCAN+rVV10 is typically 20 to 30% too narrow, by our tests."], "caution": "Some of these results are doubtful; see the notes after them.", "values": {"host_band_gap_eV": 3.09, "stable_charges": [1, 0, -1], "transition_levels": [{"charges": "+1/0", "above_valence_band_eV": 0.3, "below_conduction_band_eV": 2.79}, {"charges": "0/-1", "above_valence_band_eV": 1.54, "below_conduction_band_eV": 1.54}], "formation_energy_with_fermi_level_at_valence_band_top_eV": {"+1": 0.75, "0": 1.05, "-1": 2.59}, "formation_energy_with_fermi_level_in_mid_gap_eV": 1.05, "growth_for_these_energies": {"favours_the_defect": "most", "chemical_potentials_from_elements_at_0_K_eV": {"As": -0.19, "Se": -0.75}, "in_equilibrium_with": ["solid SiAsSe (structure by analogy)"]}, "unpaired_electrons": {"+1": 0, "0": 1, "-1": 0}, "capture_of_a_carrier": {"charge_before": -1, "captures": "hole", "zero_phonon_line_eV": 1.54, "relaxation_energy_eV": 0.32, "mean_phonon_energy_meV": 43, "huang_rhys_factor": null, "classical_barrier_to_nonradiative_capture_eV": 1.16, "emission_peak_if_radiative_eV": 1.22, "emission_width_at_300_K_eV": 0.34}}, "structure": {"cell": {"a": 6.877, "b": 16.45, "c": 11.982, "beta": 90.69}, "sites": [["Si", "4e", 0.1616, 0.1543, 0.2789], ["Si", "4e", 0.1658, 0.5034, 0.2927], ["Si", "4e", 0.3355, 0.1507, 0.7227], ["Si", "4e", 0.336, 0.693, 0.2247], ["Se", "4e", 0.0888, 0.6707, 0.0996], ["Se", "4e", 0.1617, 0.0274, 0.2011], ["Se", "4e", 0.161, 0.2467, 0.1384], ["Se", "4e", 0.2236, 0.1119, 0.8938], ["Se", "4e", 0.281, 0.0347, 0.6219], ["Se", "4e", 0.3324, 0.6092, 0.3757], ["Se", "4e", 0.3379, 0.676, 0.7879], ["Se", "4e", 0.4177, 0.171, 0.3986]], "relaxed_in": "r²SCAN+rVV10", "starting_structure": "a guess, made by putting other elements into another crystal's structure, and relaxing or resizing it with learned potentials"}, "ground_state": {"method": "r²SCAN+rVV10", "program": "our DFT code", "energy_above_hull_meV_per_atom": 0, "magnetic_order": "none"}, "notes_on_the_results": {"notes": ["Aligned by the mean electrostatic potential, HSE06's valence-band top lies 0.32 eV below r²SCAN+rVV10's, and its conduction-band bottom 0.23 eV above r²SCAN+rVV10's, whose gap is 2.54 eV with the supercell's settings. Unless it is said below, a deep level stays put while those edges move, so its depth changes by that edge's shift.", "At a charge of −1, it has 2 Si at 2.27 Å, where Se had 2 Si at 2.28 Å, and lies 0.3 Å off the site. At a charge of 0, with one unpaired electron and 69% of the atoms' spin on one As, it has 2 Si at 2.34 Å, where Se had 2 Si at 2.28 Å. At a charge of +1, it has 2 Si at 2.38 to 2.42 Å and 1 Se at 2.58 Å, where Se had 2 Si at 2.28 Å, and lies 1.0 Å off the site, and one Se atom has moved 0.9 Å off its site.", "At a charge of −1 the defect can capture a hole from the valence-band top, which frees 1.54 eV. The atoms then move, by 3.7 amu^½ Å in mass-weighted distance, and give 0.32 eV to phonons, so the emission peaks at 1.22 eV. Of that relaxation, 0.06 eV is the correction for the cell's size, mostly for the ions' polarisation beyond it. The motion and its forces are only those within the cell. By the forces that set off that motion, the phonons' mean energy is 43 meV, and so the Huang–Rhys factor is 7.5. That makes the band 0.28 eV wide at half its height in the cold, and 0.34 eV at 300 K. The two states' parabolas cross 1.2 eV up, which is the classical barrier to capture without light. Any error in HSE06's gap passes into these energies. Stiff modes rule the phonons' mean energy, and far softer ones the atoms' motion, so that Huang–Rhys factor can't be trusted. In our tests in GaN, this method's emission peaks were 0.15 to 0.9 eV too low.", "With the Fermi level less than 0.49 eV below the conduction-band bottom its energy is below zero, so it would form until it had pushed the Fermi level back.", "The level (+1/0) lies inside r²SCAN's own valence band, and would leave the gap if it moved with that edge to HSE06's. Only the nearest neighbours are listed, so longer bonds may be left out. HSE06 often makes so wide a gap too narrow, by a few tenths of an eV or, in the widest, by over 2 eV, so levels may lie further from one edge or both than is given, and one just inside the true gap may be missed. The edges' error also passes into the formation energies of charged states, and of those with a shallow or localised carrier."]}, "run_times": {"this_property": ["Our DFT code, r²SCAN single point, 2 runs (48 atoms): 16 s (8 k-points) and 29 s (36 k-points) on 16 vCPUs (AMD EPYC).", "Our DFT code, r²SCAN single point with band energies, 3 runs (48 atoms): from 18 s (20 k-points, bands at 4 k-points) to 36 s (8 k-points, bands at 28 k-points) on 16 vCPUs (AMD EPYC), summing to 75 s.", "Our DFT code, HSE06 single point with band energies (48 atoms, 4 k-points, bands at 1 k-point): 6.7 min on 32 vCPUs (Intel Xeon).", "Our DFT code, r²SCAN DFPT Γ-point phonons, permittivity and Born charges with their ground state (48 atoms, 12 k-points, 24-point k-mesh for the density and further k-points of its own for the field's response): 7.5 min on 16 vCPUs (AMD EPYC).", "pydefect, finite-size charge corrections, 12 runs: 2 to 4 s each on 4 vCPUs (Intel Xeon), summing to 29 s.", "Its runs, timed or not, include those on the perfect crystal, and any on an element, but not those behind its hull of competing phases."]}}